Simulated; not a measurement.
{"formula": "La2Pd4SnGe3", "space_group": "P-4m2", "property": "Mössbauer parameters", "of": {"nucleus": "119Sn"}, "method": {"name": "r²SCAN", "program": "dft", "known_error": "In our tests its isomer shifts missed 27 measured ones by 0.12 mm/s on average, and its splittings were typically a quarter off, and too large for tin(II)."}, "notes": ["The parameters are for atoms at rest. Velocities are for the γ ray of 23.87 keV. The splitting has the sign of eQVzz, for the excited level's tabulated quadrupole moment Q of −132 mb (Stone, IAEA, INDC(NDS)-0833, 2021).", "The isomer shift is against CaSnO₃ or SnO₂, from the density at the nucleus by a straight line that is fitted to the measured shifts of 27 sites. How well it ranks similar crystals hasn't been tested.", "Spin–orbit coupling is left out, which can move the gradients at and beside Sn. In our tests it moved some heavy elements' by next to nothing, and Bi's in Bi₂Se₃ by over half."], "structure": {"cell": {"a": 4.401, "c": 10.464}, "sites": [["La", "2g", 0, 0.5, 0.2412], ["Pd", "1a", 0, 0, 0], ["Pd", "1b", 0.5, 0.5, 0], ["Pd", "2g", 0, 0.5, 0.6405], ["Sn", "1c", 0.5, 0.5, 0.5], ["Ge", "1d", 0, 0, 0.5], ["Ge", "2g", 0, 0.5, 0.8773]], "relaxed_in": "r²SCAN", "starting_structure": "a calculated one from the Alexandria database"}, "values": {"sites": {"Sn": {"isomer_shift_mm_per_s": 1.83, "quadrupole_splitting_mm_per_s": 1.41, "Vzz_1e21_V_per_m2": -17.0, "asymmetry": 0, "Vzz_axis": "along c"}}}, "ground_state": {"method": "r²SCAN", "program": "dft", "energy_above_hull_meV_per_atom": 15, "magnetic_order": "none"}, "notes_on_the_results": {"notes": ["By Löwdin's projections, Sn's valence shell holds 1.36 s and 2.73 p electrons, of which the p orbital along the axis of Vzz holds 1.07 electrons, and the two across it 0.83 each on average. These counts move charge from anions to cations, so they compare only between sites with like neighbours, and to about 0.03 electron. In our tests such counts followed large changes of a gradient, but not always those of about 10%. In a few test crystals an s electron was worth about +3.6 mm/s of shift, and a p electron −0.4."]}, "run_times": {"this_property": ["r²SCAN single point with electric field gradients, 2 runs (10 atoms): 20 s (968 k-points) and 46 s (1,960 k-points) on 16 vCPUs (AMD EPYC).", "r²SCAN single point (10 atoms, 432 k-points): 40 s on 4 vCPUs (AMD EPYC).", "Together these used 20 vCPU-minutes."]}}